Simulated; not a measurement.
{"formula": "Rh2SnSi", "space_group": "Pmmn", "property": "plasma frequency and Fermi velocity", "method": {"name": "r²SCAN", "program": "The DFT code and BoltzTraP2 26.3.1", "known_error": "In our tests on 28 metals, its plasma frequencies missed the measured ones by 13% in the median and were mostly too high, most of all in the magnets Fe and FeSn, at 1.7 and 2.6 times the measured."}, "notes": ["BoltzTraP2 interpolated the bands from 270 irreducible k-points. The sums over the Fermi surface are at 300 K, without spin–orbit coupling. The plasma frequency is Drude's, unscreened. All electrons are taken to have one mean free path λ, which isn't calculated. Correlations that make electrons heavier are left out."], "values": {"plasma_frequency_eV": 5.42, "rms_fermi_velocity_1e5_m_per_s": 8.01, "resistivity_times_mean_free_path_1e-16_ohm_m2": 14.0, "lowest_plasma_frequency_eV": 4.1, "highest_plasma_frequency_eV": 6.2, "resistivity_times_mean_free_path_along_best_axis_1e-16_ohm_m2": 11.1, "resistivity_times_mean_free_path_along_worst_axis_1e-16_ohm_m2": 22.8}, "structure": {"origin_choice": 2, "cell": {"a": 3.659, "b": 5.664, "c": 6.35}, "sites": [["Rh", "4e", 0.25, 0.0021, 0.1935], ["Sn", "2a", 0.25, 0.25, 0.5703], ["Si", "2b", 0.25, 0.75, 0.8933]], "relaxed_in": "r²SCAN", "starting_structure": "a calculated one from the Open Quantum Materials Database"}, "ground_state": {"method": "r²SCAN", "program": "dft", "energy_above_hull_meV_per_atom": 0, "magnetic_order": "none"}, "notes_on_the_results": {"notes": ["The plasma frequency is 6.20 eV along a, 5.73 along c and 4.10 along b, with a root mean square of 5.42. On their own k-mesh, these sums have 0.29 states per eV and atom at the Fermi level.", "The resistivity times λ is 11.1 × 10⁻¹⁶ Ω m² along a, 12.4 along c and 22.8 along b, with a harmonic mean of 14.0."]}, "run_times": {"this_property": ["r²SCAN single point with band energies (8 atoms, 320 k-points, bands at 105 k-points): 20 s on 4 vCPUs (AMD EPYC).", "r²SCAN single point with band energies, 2 runs (8 atoms, 320 k-points): 10 s (bands at 270 k-points) and 14 s (bands at 320 k-points) on 16 vCPUs (AMD EPYC).", "BoltzTraP2, band interpolation and Boltzmann transport, 2 runs (8 atoms, 4 bands): 7 s (105 irreducible k-points) and 9 s (270 irreducible k-points) on 4 vCPUs (AMD EPYC).", "Together these used 8.8 vCPU-minutes."]}}